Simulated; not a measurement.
{"formula": "Hf4Fe2Sn5", "space_group": "P2/m", "property": "Bader charges", "method": {"name": "r²SCAN, with Bader's analysis of the density", "program": "our DFT code", "known_error": "In our tests on over 100 crystals, our DFT code's and VASP's mean charges of an element differed by 0.01 e in the median, and by about 0.3 e at most, in perchlorates, where our DFT code's match a calculation with all the electrons."}, "notes": ["Sites are numbered by element in the order of the structure's list, and are given only where an element's atoms differ by 0.05 e or more.", "A Bader charge is not an oxidation state: in a salt it's usually smaller, and in an alloy it also counts how the atoms share the space.", "Our own script averages the atoms' charges, and gives any maximum of the density on a bond between two like atoms of a non-metal or metalloid to those atoms.", "Electrons between the atoms, as in an electride, count as an atom's unless the density has a maximum there.", "The values leave out spin–orbit coupling.", "The remaining notes are on the crystal's structure and ground state.", "r²SCAN puts the magnetic metals Cr, Fe and Co too low in energy beside many of their compounds, so one that has been made can seem unstable, most of all where that element is among its competing phases.", "r²SCAN can give a metal moments that are too large, or that the real one lacks, and can choose the wrong order."], "caution": "The crystal's structure or ground state is in some doubt; see the notes after the results.", "structure": {"cell": {"a": 7.421, "b": 3.284, "c": 9.171, "beta": 92.77}, "sites": [["Hf", "2m", 0.3028, 0, 0.1504], ["Hf", "2m", 0.2983, 0, 0.5641], ["Fe", "2n", 0.4187, 0.5, 0.3617], ["Sn", "1b", 0, 0.5, 0], ["Sn", "2n", 0.0465, 0.5, 0.3368], ["Sn", "2n", 0.3569, 0.5, 0.8563]], "relaxed_in": "r²SCAN", "starting_structure": "a calculated one from the Alexandria database"}, "values": {"mean_charges_e": {"Hf": 1.29, "Fe": -1.11, "Sn": -0.59}, "charges_of_unlike_sites_e": {"Hf1": 1.26, "Hf2": 1.33, "Sn1": -0.49, "Sn2": -0.59, "Sn3": -0.64}, "mean_basin_volumes_Å3": {"Hf": 15.6, "Fe": 16.4, "Sn": 25.6}}, "ground_state": {"method": "r²SCAN", "program": "our DFT code", "energy_above_hull_meV_per_atom": 103, "magnetic_order": "antiferromagnetic"}, "notes_on_the_results": {"notes": ["The remaining notes are on the crystal's structure and ground state.", "Against the structure on which the magnetic orders were first compared, the lowest one's relaxation strains the crystal by up to 1.0% and shifts atoms by up to 0.05 Å."]}, "run_times": {"this_property": ["Our DFT code, r²SCAN single point with Bader charges (11 atoms, 432 k-points, spin-polarised): 3.8 min on 16 vCPUs (Intel Xeon)."]}}